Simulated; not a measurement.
{"material": "amorphous SiO₂/largely crystalline HfO₂ with an oxide layer of 50% Ce and 50% Gd", "family": "dipole layers between amorphous silica and largely crystalline hafnia", "design": {"dopant": "Ce", "codopant": "Gd", "share": 50}, "added_cations_1e14_per_cm2": {"Ce": 3.63, "Gd": 3.63}, "method": "Learned potentials made this structure. NEP89 quenched the two films, and PET-MAD relaxed them, and then, with every mass set to 25 u, melted the middle of the stack at 5000 K, held it at 3200 K for 4.5 ps, cooled it to 1400 K in 9 ps and then to 100 K, and relaxed it. r²SCAN in VASP at 420 eV (PAW, Γ point, dipole correction) then relaxed it for up to 12 steps, towards 0.12 eV/Å. Atoms tagged 0 stayed where the potentials put them, and those tagged 2 moved as one body. A threshold shift is the vacuum step of a blank, which is the same stack with a layer of HfO₂, less this stack's. The learned potential is poor for open 4f shells, so it melted Y in place of Gd, and only the DFT relaxation tells the two apart. There Gd is trivalent, with its 4f electrons held in the core, so their levels are left out of the gap. Our DFT code has no PAW file of Eu, Gd or Yb with 4f in the core, so VASP calculated these cells. The undoped ones are our DFT code's.", "check_against_measurements": "This method missed its check: for six elements, differences between mean shifts were 0.32 V off, where 0.25 was allowed and predicting no change gives 0.44. That supports a large change's direction, and not its size. The other quantities are unchecked. No measured shift was compared for Ce. Measured with Gd alone, in other stacks: about −0.35 V from a cap of unknown dose, though +0.11 V without the gate's silicon overlayer (Caraveo-Frescas et al., Applied Physics Letters, 2012).", "limits": "There is no silicon channel, gate metal or fixed charge, and the layer was put at the interface by hand. The potentials have no explicit long-range electrostatics. PET-MAD's energies favour large dipoles more than r²SCAN's do, so it probably exaggerates differences between layers. The slab's free faces can set its gap. The melt's height is fixed by an assumed volume for each oxide, which the added thickness mostly repeats.", "note": "This is one small glass. Its step scatters from glass to glass by 0.6 to 1.2 V, depending on the layer, so only the mean of many is a prediction. A state's shares are of its weight inside VASP's PAW spheres, and another division would give other shares.", "zero_of_the_shifts": "The blank only adds HfO₂ to HfO₂, which should shift nothing, yet its vacuum step lies 0.26 ± 0.05 V from that of the stack with no layer, for an unknown cause. So the zero of these shifts is unsure by about that much, and those from the blank were mostly more negative than the measured ones.", "threshold_shift_of_all_cells_V": {"mean": -0.372, "standard_error": 0.061, "cells": 125, "mean_from_the_stack_with_no_layer": -0.116}, "r2SCAN": {"vacuum_step_hafnia_less_silica_eV": -0.535, "slab_gap_eV": 1.329, "highest_filled_state_shares": {"O": 0.87, "Si": 0.0, "Hf": 0.08, "Ce": 0.01, "Gd": 0.04}, "lowest_empty_state_shares": {"O": 0.01, "Si": 0.0, "Hf": 0.0, "Ce": 0.99, "Gd": 0.0}, "threshold_shift_V": -1.155, "largest_force_left_eV_per_angstrom": 0.069, "dopants": {"Ce": {"effective_coordination_number": 4.78, "oxygen_bond_angstrom": 2.226, "share_of_its_oxygens_on_Si": 0.29, "share_of_its_oxygens_on_Hf": 0.41}, "Gd": {"effective_coordination_number": 5.12, "oxygen_bond_angstrom": 2.259, "share_of_its_oxygens_on_Si": 0.38, "share_of_its_oxygens_on_Hf": 0.31}}, "Si_O_Si_bridges": 44, "oxygens_on_one_Si": 8, "O_O_bonds": 0}, "structure_from_the_learned_potentials": {"cell_angstrom": [10.5, 10.5, 29.0], "elements": "O O O O O O O O O Si O O Si Si O Si Si Si O O O O O O O Si O O O O O Si O O O O O O O O O O Si Si Si O Si O O O Si O O O Si Si O O Si Si Si O Si O Si Si O O Si O Si Si O Hf O O O O O O O Hf Hf O O O Hf Hf O Hf O O O Hf Hf O Hf O O O Hf O O O O O O Hf O O O O Hf O O Hf O Hf Hf O O O O Hf O Hf O O O O O Hf O Hf Hf O Hf Hf O Hf O Hf O O O Ce O O O Gd O Gd Ce O O Gd Ce O O O O Gd O O O Ce", "tags": "1001000100101011101011011101100011011110001100100000001011101111101100002221211212211121211222111111121212112122211111221221121112222212212221221111111111111111111111", "positions_angstrom": [[2.092, 2.977, 10.006], [7.977, 2.748, 6.775], [0.426, 9.484, 7.357], [2.081, 10.232, 12.064], [2.584, 2.646, 5.647], [4.185, 0.449, 6.108], [9.515, 9.741, 5.17], [1.763, 5.608, 9.874], [2.039, 4.202, 7.674], [7.746, 1.691, 7.97], [1.138, 9.118, 14.419], [6.371, 1.012, 7.513], [3.04, 2.011, 9.101], [0.568, 9.525, 5.731], [0.01, 3.661, 13.785], [5.066, 4.329, 9.162], [9.941, 4.61, 12.589], [9.56, 9.828, 8.145], [6.283, 10.388, 10.155], [1.297, 8.131, 5.233], [8.376, 6.243, 10.037], [4.366, 2.919, 8.612], [8.597, 4.931, 5.533], [8.003, 8.514, 11.453], [7.5, 2.146, 9.501], [1.627, 4.288, 10.857], [0.085, 3.268, 6.145], [8.332, 4.276, 12.502], [6.164, 7.71, 9.828], [8.351, 9.051, 7.389], [9.152, 0.88, 7.975], [5.559, 10.349, 6.766], [2.42, 4.628, 12.239], [6.115, 8.838, 16.314], [2.138, 6.81, 7.409], [3.578, 0.949, 10.215], [9.686, 9.453, 9.688], [6.304, 2.085, 11.789], [10.11, 6.157, 12.87], [9.245, 4.48, 8.117], [2.243, 1.184, 7.8], [7.773, 6.522, 7.484], [7.348, 7.226, 10.821], [3.569, 10.346, 11.445], [9.147, 3.828, 6.609], [1.614, 5.299, 5.35], [5.222, 3.227, 12.171], [8.038, 7.598, 5.148], [1.598, 0.23, 5.398], [6.657, 4.666, 8.744], [1.607, 3.85, 6.155], [4.051, 5.562, 8.667], [10.165, 6.702, 6.513], [6.602, 9.758, 5.627], [7.089, 1.173, 10.734], [1.216, 6.734, 6.074], [0.064, 4.082, 11.186], [5.064, 7.438, 14.13], [5.4, 9.13, 9.601], [2.69, 1.112, 6.23], [7.242, 5.285, 13.12], [3.979, 5.011, 14.974], [9.114, 9.62, 11.192], [4.074, 9.008, 10.572], [0.853, 10.046, 13.124], [8.066, 5.465, 8.665], [4.942, 4.15, 10.808], [8.442, 0.588, 11.434], [8.619, 6.443, 6.112], [5.19, 9.317, 7.998], [2.451, 5.576, 8.422], [8.099, 9.102, 5.778], [5.605, 3.974, 22.035], [4.136, 7.475, 23.422], [2.84, 2.228, 23.797], [4.572, 7.741, 18.487], [5.282, 9.224, 23.848], [7.053, 5.707, 20.2], [0.29, 0.882, 13.814], [8.135, 3.976, 21.845], [10.256, 9.297, 12.227], [6.722, 5.724, 22.326], [1.471, 2.228, 22.322], [1.983, 7.061, 17.805], [1.778, 3.917, 18.112], [9.706, 3.956, 17.937], [1.472, 9.226, 22.32], [0.454, 5.619, 17.628], [0.033, 2.224, 23.849], [2.882, 0.565, 19.704], [4.134, 2.273, 19.919], [2.841, 9.229, 23.795], [2.839, 5.731, 23.796], [4.135, 0.474, 23.425], [8.432, 4.052, 19.551], [4.192, 5.766, 20.01], [3.057, 4.036, 19.692], [2.7, 1.73, 15.182], [7.294, 7.511, 18.215], [5.848, 4.412, 13.153], [5.99, 9.273, 18.253], [2.885, 7.476, 21.838], [2.136, 9.194, 20.149], [5.28, 5.724, 23.848], [1.641, 2.261, 20.184], [8.09, 5.727, 23.802], [6.957, 2.242, 20.196], [5.631, 2.166, 18.572], [0.355, 3.977, 22.036], [6.914, 9.23, 20.194], [0.356, 7.477, 22.035], [0.034, 9.226, 23.848], [9.386, 7.476, 23.428], [9.466, 9.301, 19.529], [10.318, 1.646, 16.522], [7.643, 7.352, 16.013], [6.718, 6.42, 12.068], [8.532, 7.566, 19.789], [4.134, 3.974, 23.426], [8.136, 0.476, 21.843], [9.544, 5.898, 19.49], [8.092, 2.228, 23.803], [8.137, 7.475, 21.844], [0.478, 2.376, 18.317], [1.69, 5.699, 20.185], [6.723, 2.226, 22.328], [6.987, 3.984, 18.16], [7.133, 0.541, 18.181], [2.524, 6.981, 14.021], [2.885, 0.477, 21.839], [5.607, 0.476, 22.036], [9.388, 0.475, 23.426], [0.357, 0.476, 22.032], [1.471, 5.728, 22.322], [2.823, 7.326, 19.622], [5.282, 2.225, 23.852], [6.723, 9.226, 22.325], [8.328, 0.43, 19.779], [5.609, 7.475, 22.035], [9.385, 3.976, 23.429], [8.091, 9.229, 23.8], [5.702, 5.768, 18.677], [2.883, 3.976, 21.841], [0.033, 5.726, 23.85], [3.493, 9.65, 15.766], [5.838, 4.031, 15.719], [1.722, 0.706, 18.091], [7.192, 2.706, 14.931], [5.768, 6.116, 16.643], [0.108, 7.143, 14.676], [1.04, 5.277, 15.766], [1.433, 0.198, 15.963], [3.958, 7.476, 15.948], [4.584, 0.154, 18.7], [8.727, 8.351, 14.838], [9.277, 2.164, 14.723], [4.568, 0.769, 14.763], [7.483, 5.725, 14.641], [4.558, 10.475, 12.709], [4.574, 4.071, 18.212], [4.11, 2.639, 13.151], [2.215, 3.803, 14.459], [5.192, 1.991, 16.545], [9.494, 6.719, 16.725], [9.465, 2.108, 19.645], [3.945, 6.387, 12.81]]}, "structure_after_r2SCAN": {"cell_angstrom": [10.5, 10.5, 29.0], "elements": "O O O O O O O O O Si O O Si Si O Si Si Si O O O O O O O Si O O O O O Si O O O O O O O O O O Si Si Si O Si O O O Si O O O Si Si O O Si Si Si O Si O Si Si O O Si O Si Si O Hf O O O O O O O Hf Hf O O O Hf Hf O Hf O O O Hf Hf O Hf O O O Hf O O O O O O Hf O O O O Hf O O Hf O Hf Hf O O O O Hf O Hf O O O O O Hf O Hf Hf O Hf Hf O Hf O Hf O O O Ce O O O Gd O Gd Ce O O Gd Ce O O O O Gd O O O Ce", "tags": "1001000100101011101011011101100011011110001100100000001011101111101100002221211212211121211222111111121212112122211111221221121112222212212221221111111111111111111111", "positions_angstrom": [[2.102, 2.943, 9.964], [7.977, 2.748, 6.775], [0.426, 9.484, 7.357], [2.067, 10.292, 11.895], [2.584, 2.646, 5.647], [4.185, 0.449, 6.108], [9.515, 9.741, 5.17], [1.748, 5.588, 9.865], [2.039, 4.202, 7.674], [7.746, 1.691, 7.97], [1.236, 9.14, 14.284], [6.371, 1.012, 7.513], [3.068, 2.011, 9.059], [0.568, 9.525, 5.731], [-0.079, 3.707, 13.687], [5.069, 4.318, 9.128], [9.862, 4.58, 12.433], [9.56, 9.828, 8.145], [6.328, 10.371, 10.139], [1.297, 8.131, 5.233], [8.408, 6.263, 10.012], [4.37, 2.93, 8.537], [8.597, 4.931, 5.533], [7.989, 8.511, 11.463], [7.511, 2.146, 9.503], [1.584, 4.234, 10.798], [0.085, 3.268, 6.145], [8.258, 4.211, 12.371], [6.189, 7.71, 9.781], [8.351, 9.051, 7.389], [9.152, 0.88, 7.975], [5.559, 10.349, 6.766], [2.35, 4.554, 12.189], [6.184, 9.085, 16.069], [2.138, 6.81, 7.409], [3.673, 0.967, 10.15], [9.661, 9.43, 9.679], [6.314, 2.058, 11.78], [9.969, 6.148, 12.617], [9.245, 4.48, 8.117], [2.243, 1.184, 7.8], [7.773, 6.522, 7.484], [7.363, 7.236, 10.781], [3.587, 10.361, 11.366], [9.147, 3.828, 6.609], [1.614, 5.299, 5.35], [5.23, 3.202, 12.136], [8.038, 7.598, 5.148], [1.598, 0.23, 5.398], [6.657, 4.666, 8.744], [1.607, 3.85, 6.155], [4.051, 5.562, 8.667], [10.165, 6.702, 6.513], [6.602, 9.758, 5.627], [7.118, 1.158, 10.73], [1.216, 6.734, 6.074], [0.014, 3.991, 11.066], [4.976, 7.492, 13.961], [5.426, 9.129, 9.585], [2.69, 1.112, 6.23], [7.231, 5.278, 13.014], [3.904, 5.094, 14.797], [9.119, 9.594, 11.193], [4.08, 9.008, 10.518], [0.897, 10.064, 13.002], [8.066, 5.465, 8.665], [4.926, 4.099, 10.766], [8.469, 0.575, 11.445], [8.619, 6.443, 6.112], [5.19, 9.317, 7.998], [2.451, 5.576, 8.422], [8.099, 9.102, 5.778], [5.677, 4.188, 21.753], [4.208, 7.689, 23.14], [2.912, 2.442, 23.515], [4.582, 7.942, 18.251], [5.354, 9.438, 23.566], [7.091, 5.907, 19.93], [0.285, 0.887, 13.666], [8.207, 4.19, 21.563], [10.302, 9.227, 12.172], [6.794, 5.938, 22.044], [1.543, 2.442, 22.04], [2.026, 7.262, 17.537], [1.817, 4.121, 17.829], [9.748, 4.169, 17.738], [1.544, 9.44, 22.038], [0.442, 5.831, 17.428], [0.105, 2.438, 23.567], [2.922, 0.778, 19.468], [4.16, 2.483, 19.675], [2.913, 9.443, 23.513], [2.911, 5.945, 23.514], [4.207, 0.689, 23.143], [8.444, 4.243, 19.302], [4.216, 5.971, 19.75], [3.086, 4.243, 19.42], [2.696, 1.714, 15.075], [7.263, 7.682, 17.967], [5.824, 4.434, 13.077], [5.998, 9.458, 18.0], [2.957, 7.69, 21.556], [2.181, 9.401, 19.888], [5.352, 5.938, 23.566], [1.686, 2.508, 19.922], [8.162, 5.942, 23.52], [7.01, 2.46, 19.933], [5.655, 2.334, 18.376], [0.427, 4.191, 21.754], [6.965, 9.432, 19.919], [0.428, 7.691, 21.753], [0.106, 9.44, 23.566], [9.458, 7.69, 23.146], [9.468, 9.495, 19.171], [10.322, 1.838, 16.318], [7.593, 7.514, 15.792], [6.685, 6.392, 11.966], [8.542, 7.77, 19.512], [4.206, 4.188, 23.144], [8.208, 0.69, 21.561], [9.56, 6.116, 19.236], [8.164, 2.442, 23.521], [8.209, 7.689, 21.562], [0.515, 2.592, 18.094], [1.724, 5.914, 19.888], [6.795, 2.441, 22.046], [7.013, 4.17, 17.894], [7.133, 0.737, 17.936], [2.448, 6.994, 13.743], [2.957, 0.691, 21.557], [5.679, 0.691, 21.754], [9.46, 0.689, 23.144], [0.429, 0.69, 21.75], [1.543, 5.942, 22.04], [2.865, 7.541, 19.378], [5.354, 2.439, 23.57], [6.795, 9.44, 22.043], [8.362, 0.62, 19.503], [5.681, 7.689, 21.752], [9.457, 4.19, 23.147], [8.163, 9.443, 23.518], [5.72, 5.985, 18.44], [2.955, 4.191, 21.559], [0.105, 5.941, 23.568], [3.492, 9.678, 15.729], [5.792, 4.153, 15.589], [1.716, 0.912, 17.92], [7.047, 2.681, 14.753], [5.729, 6.301, 16.407], [0.029, 7.225, 14.399], [1.007, 5.463, 15.571], [1.376, 0.23, 15.866], [3.797, 7.523, 15.757], [4.617, 0.339, 18.496], [8.648, 8.477, 14.567], [9.163, 2.135, 14.521], [4.61, 0.795, 14.702], [7.514, 5.778, 14.506], [4.543, 10.482, 12.647], [4.612, 4.276, 17.974], [4.122, 2.64, 13.126], [2.124, 3.806, 14.413], [5.1, 2.162, 16.402], [9.474, 6.923, 16.518], [9.487, 2.288, 19.374], [3.926, 6.335, 12.655]]}, "run_times": ["melt and quench of 2 cells with the learned potential PET-MAD, 64 runs (166 atoms): 2,301 to 6,951 s each on 4 vCPUs (AMD EPYC, Intel Xeon).", "r²SCAN relaxation in VASP, 128 runs (166 atoms): 1,410 to 22,341 s each on 16 vCPUs (AMD EPYC, Intel Xeon).", "HSE06 single point in VASP, 4 runs (166 atoms): 1,555 to 2,785 s each on 16 vCPUs (AMD EPYC, Intel Xeon)."]}